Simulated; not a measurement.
{"material": "amorphous Nb₀.₆Y₀.₄O₁.₈N₀.₂ on 4H-SiC", "family": "amorphous insulators on GaN and silicon carbide", "design": {"channel": "4H-SiC", "host": "Nb", "guest": "Y", "share": 0.4, "nitrogen": 0.1}, "what": "one cell of amorphous Nb₀.₆Y₀.₄O₁.₈N₀.₂", "formula": "Nb21Y14N7O63", "method": "Quenched from the melt with the learned potential PET-MAD, which also gave the vibrations, and relaxed with its cell in r²SCAN (our DFT code). The gap with vibrations is from one snapshot, so its difference from the gap at rest is noisy. A gap is at Γ. It passes over one filled level for every 20 anions, and up to as many empty ones that are spread over fewer than ten atoms. The optical permittivity is from r²SCAN in VASP.", "check_against_measurements": {"summary": "Barriers for holes were compared with 18 photoemission values from three groups, mostly of simple oxides on GaN. A change of insulator within one group's values was 0.63 eV off, against 1.03 eV for predicting no change, but among the metal oxides alone it was hardly better than predicting no change. Barriers for electrons failed the same check (1.6 eV off, no better than no change), and oxynitrides, the interface's own dipole and the other properties are unchecked.", "properties": {"barrier for holes": {"bar": "missed, with an error in a change of 0.63 eV, where 0.5 was allowed and predicting no change gives 1.03", "least_change_taken_as_resolved": "0.65 eV"}}, "failed": {"barrier for electrons": "an error in a change of 1.63 eV, against a bar of 0.50 and 1.60 for predicting no change"}}, "known_limit": "Against 12 measured cases on GaN and SiC, ten of this method's conduction edges were within about 0.8 eV, as often high as low. MgO's was about 3 eV too low, and that of an oxide of Al and Ti 1.5 eV too high. So a change in the barrier for electrons between insulators was no better than predicting none.", "caveats": ["By our own rule, a cell is partly crystallised if its cations' strongest Bragg peak is over half a perfect crystal's. Glassy ones have 0.15 to 0.4 of it, and some lie between.", "The hybrid's gaps of these glasses can miss those of real films by about 2 eV either way. Silica's is 9.9 eV against a measured 8.9 (Afanas'ev and Stesmans, 2000), and MgO's barriers on GaN are 2.3 eV for holes and 0.1 for electrons, against a measured 1.2 and 2.8 (Supardan and colleagues, 2019)."], "quench_ps": 14.4, "partly_crystallised": false, "gap_ev": {"r2scan": 3.258, "hse06": 4.17, "dielectric_dependent_pbe0": 4.692, "dielectric_dependent_pbe0_with_vibrations": 4.522}, "cations": {"Nb": {"anions_around": 5.571, "median_bond_angstrom": 1.97}, "Y": {"anions_around": 7.0, "median_bond_angstrom": 2.324}}, "largest_force_left_ev_angstrom": 0.045, "structure_from_learned_potential": {"lattice_angstrom": [[11.468, 0.0, 0.0], [0.0, 11.468, 0.0], [0.0, 0.0, 11.468]], "sites_fractional": [["O", 0.476, 0.1164, 0.9077], ["Nb", 0.1676, 0.0144, 0.6457], ["Nb", 0.8429, 0.9856, 0.671], ["O", 0.8129, 0.3572, 0.5877], ["Nb", 0.2321, 0.4663, 0.5116], ["O", 0.2928, 0.9614, 0.7629], ["N", 0.7069, 0.3908, 0.7823], ["Nb", 0.4144, 0.2573, 0.6403], ["O", 0.4509, 0.1031, 0.4158], ["O", 0.3009, 0.4036, 0.6549], ["Nb", 0.842, 0.0584, 0.9879], ["O", 0.3246, 0.2952, 0.4829], ["O", 0.8721, 0.9823, 0.8436], ["Nb", 0.7817, 0.7522, 0.1116], ["O", 0.277, 0.6928, 0.801], ["O", 0.9776, 0.9276, 0.3697], ["O", 0.1225, 0.8502, 0.8976], ["O", 0.6962, 0.6147, 0.1695], ["O", 0.4615, 0.4974, 0.2055], ["Nb", 0.0524, 0.3355, 0.2553], ["O", 0.4428, 0.3119, 0.7893], ["O", 0.3824, 0.2798, 0.247], ["Nb", 0.3151, 0.1168, 0.8787], ["O", 0.0082, 0.0434, 0.6624], ["O", 0.6485, 0.2331, 0.3581], ["N", 0.5556, 0.3183, 0.5653], ["O", 0.4543, 0.8581, 0.8708], ["Y", 0.5152, 0.961, 0.0288], ["O", 0.5689, 0.7138, 0.3339], ["O", 0.7645, 0.1452, 0.6871], ["O", 0.6378, 0.9833, 0.3816], ["Y", 0.9381, 0.7853, 0.8765], ["Y", 0.3653, 0.5061, 0.8245], ["Y", 0.4884, 0.3695, 0.3771], ["O", 0.2955, 0.6114, 0.5939], ["O", 0.2856, 0.4884, 0.0043], ["O", 0.7005, 0.2753, 0.134], ["O", 0.1497, 0.8366, 0.6283], ["Y", 0.5107, 0.6728, 0.1378], ["O", 0.1203, 0.8577, 0.1689], ["Nb", 0.6548, 0.5468, 0.871], ["O", 0.8866, 0.6664, 0.0265], ["O", 0.4574, 0.8619, 0.1951], ["O", 0.4307, 0.874, 0.4818], ["N", 0.7624, 0.5919, 0.5676], ["O", 0.299, 0.9811, 0.2834], ["Y", 0.1137, 0.3937, 0.9835], ["Nb", 0.137, 0.3143, 0.7229], ["O", 0.2985, 0.9941, 0.9905], ["O", 0.8808, 0.8248, 0.6795], ["Y", 0.2748, 0.1595, 0.3545], ["Nb", 0.8324, 0.285, 0.7509], ["O", 0.0923, 0.1762, 0.2807], ["O", 0.5311, 0.0717, 0.1958], ["Y", 0.6196, 0.2594, 0.9462], ["Y", 0.0197, 0.0124, 0.203], ["O", 0.1153, 0.4331, 0.3712], ["Nb", 0.1512, 0.6821, 0.6725], ["O", 0.5516, 0.5261, 0.7195], ["O", 0.0906, 0.3502, 0.572], ["Y", 0.9347, 0.4651, 0.4815], ["Y", 0.6399, 0.1314, 0.5233], ["O", 0.6391, 0.8049, 0.0507], ["N", 0.9921, 0.3034, 0.8008], ["O", 0.6801, 0.0704, 0.0311], ["Y", 0.4323, 0.6756, 0.466], ["Nb", 0.6763, 0.1403, 0.2246], ["O", 0.0904, 0.5767, 0.5501], ["N", 0.7416, 0.6797, 0.8156], ["Nb", 0.6586, 0.4499, 0.6141], ["O", 0.2285, 0.2357, 0.941], ["O", 0.4825, 0.103, 0.6469], ["Nb", 0.4766, 0.9584, 0.3481], ["Nb", 0.3649, 0.3944, 0.1229], ["O", 0.348, 0.5051, 0.4084], ["Nb", 0.2735, 0.8337, 0.2052], ["Nb", 0.7136, 0.6533, 0.395], ["Nb", 0.2817, 0.829, 0.9033], ["O", 0.8012, 0.2034, 0.9004], ["O", 0.6803, 0.9254, 0.6786], ["O", 0.9037, 0.3426, 0.325], ["O", 0.1916, 0.3537, 0.1539], ["Nb", 0.8212, 0.9306, 0.3696], ["O", 0.3201, 0.7588, 0.0524], ["O", 0.2051, 0.0483, 0.501], ["Y", 0.4838, 0.908, 0.6873], ["O", 0.7169, 0.4585, 0.9917], ["N", 0.2375, 0.168, 0.7156], ["O", 0.8328, 0.5535, 0.3406], ["O", 0.8039, 0.7835, 0.2737], ["Nb", 0.722, 0.7353, 0.6565], ["O", 0.5928, 0.5252, 0.4515], ["O", 0.5592, 0.7383, 0.6225], ["O", 0.0344, 0.6561, 0.775], ["O", 0.757, 0.7935, 0.4791], ["O", 0.3, 0.7223, 0.3129], ["O", 0.9755, 0.4036, 0.1171], ["O", 0.9708, 0.1237, 0.0534], ["Y", 0.7974, 0.4437, 0.1691], ["O", 0.5131, 0.5867, 0.9438], ["O", 0.8173, 0.0291, 0.5108], ["O", 0.1722, 0.452, 0.8108], ["O", 0.8717, 0.8967, 0.0511], ["O", 0.466, 0.3298, 0.0226], ["N", 0.816, 0.0424, 0.2404]]}, "structure_after_r2scan": {"lattice_angstrom": [[11.342, -0.06, -0.317], [-0.06, 11.386, 0.067], [-0.317, 0.067, 11.686]], "sites_fractional": [["O", 0.4767, 0.1165, 0.9057], ["Nb", 0.1673, 0.0068, 0.6461], ["Nb", 0.8457, 0.9906, 0.6754], ["O", 0.8101, 0.3594, 0.5898], ["Nb", 0.232, 0.4633, 0.5119], ["O", 0.2946, 0.9569, 0.7615], ["N", 0.72, 0.4044, 0.7815], ["Nb", 0.421, 0.2585, 0.6434], ["O", 0.4557, 0.1032, 0.4123], ["O", 0.3001, 0.3989, 0.6586], ["Nb", 0.8407, 0.0621, 0.9863], ["O", 0.3254, 0.2924, 0.4885], ["O", 0.8695, 0.9809, 0.8475], ["Nb", 0.7837, 0.7581, 0.1167], ["O", 0.2783, 0.6873, 0.7964], ["O", 0.9851, 0.9256, 0.3737], ["O", 0.126, 0.8478, 0.8871], ["O", 0.6958, 0.6178, 0.1576], ["O", 0.4633, 0.4946, 0.2067], ["Nb", 0.0532, 0.3369, 0.2471], ["O", 0.4554, 0.3139, 0.7922], ["O", 0.3754, 0.2779, 0.2528], ["Nb", 0.3134, 0.1166, 0.88], ["O", 0.0111, 0.0459, 0.6712], ["O", 0.6508, 0.2366, 0.3617], ["N", 0.5581, 0.3185, 0.5697], ["O", 0.4576, 0.8558, 0.8719], ["Y", 0.5159, 0.9653, 0.0322], ["O", 0.5677, 0.7099, 0.3305], ["O", 0.7649, 0.1466, 0.6855], ["O", 0.6399, 0.9823, 0.3813], ["Y", 0.9387, 0.7833, 0.8786], ["Y", 0.3677, 0.5013, 0.8285], ["Y", 0.4876, 0.3682, 0.3813], ["O", 0.2923, 0.6102, 0.5882], ["O", 0.288, 0.4849, 0.0035], ["O", 0.7019, 0.2791, 0.1367], ["O", 0.1436, 0.8305, 0.6258], ["Y", 0.5099, 0.6711, 0.1327], ["O", 0.1158, 0.8569, 0.1577], ["Nb", 0.6572, 0.5529, 0.8673], ["O", 0.8863, 0.6752, 0.0315], ["O", 0.4558, 0.8628, 0.1923], ["O", 0.4321, 0.8737, 0.4723], ["N", 0.7608, 0.5976, 0.5725], ["O", 0.2964, 0.9812, 0.2768], ["Y", 0.1091, 0.3927, 0.9766], ["Nb", 0.1391, 0.3112, 0.7216], ["O", 0.3029, 0.9875, 0.987], ["O", 0.8815, 0.828, 0.6838], ["Y", 0.2729, 0.1541, 0.361], ["Nb", 0.8343, 0.2881, 0.7531], ["O", 0.0914, 0.1775, 0.2778], ["O", 0.5324, 0.0749, 0.1949], ["Y", 0.6189, 0.2662, 0.9482], ["Y", 0.0152, 0.0084, 0.2052], ["O", 0.1155, 0.4299, 0.3699], ["Nb", 0.1447, 0.6743, 0.6721], ["O", 0.5522, 0.5267, 0.7217], ["O", 0.0876, 0.3404, 0.5705], ["Y", 0.934, 0.4492, 0.474], ["Y", 0.6374, 0.1273, 0.5223], ["O", 0.6391, 0.8132, 0.0544], ["N", 0.9971, 0.2999, 0.8031], ["O", 0.6835, 0.0759, 0.0347], ["Y", 0.4284, 0.6749, 0.4617], ["Nb", 0.6784, 0.1466, 0.2304], ["O", 0.0838, 0.5669, 0.5507], ["N", 0.7423, 0.69, 0.8159], ["Nb", 0.6616, 0.455, 0.6178], ["O", 0.2327, 0.2364, 0.9418], ["O", 0.4812, 0.1017, 0.6447], ["Nb", 0.4775, 0.9576, 0.3429], ["Nb", 0.3648, 0.3878, 0.1241], ["O", 0.3434, 0.502, 0.4094], ["Nb", 0.2716, 0.8329, 0.1957], ["Nb", 0.7115, 0.6547, 0.4022], ["Nb", 0.2868, 0.8233, 0.899], ["O", 0.7968, 0.2063, 0.8961], ["O", 0.6781, 0.9288, 0.6715], ["O", 0.903, 0.3422, 0.3121], ["O", 0.1882, 0.3546, 0.1491], ["Nb", 0.8267, 0.9319, 0.3766], ["O", 0.3185, 0.7531, 0.0483], ["O", 0.2071, 0.0463, 0.5071], ["Y", 0.4828, 0.9067, 0.6895], ["O", 0.7123, 0.4551, 0.9886], ["N", 0.2381, 0.1657, 0.72], ["O", 0.8209, 0.5512, 0.3451], ["O", 0.8034, 0.7851, 0.2787], ["Nb", 0.7208, 0.7405, 0.6567], ["O", 0.5864, 0.5286, 0.4579], ["O", 0.5542, 0.7396, 0.6212], ["O", 0.0303, 0.6533, 0.772], ["O", 0.7572, 0.7976, 0.4816], ["O", 0.2962, 0.7227, 0.3053], ["O", 0.9734, 0.4086, 0.1105], ["O", 0.9685, 0.1309, 0.0581], ["Y", 0.7963, 0.4485, 0.1652], ["O", 0.5163, 0.5892, 0.9394], ["O", 0.8231, 0.0299, 0.515], ["O", 0.1734, 0.4516, 0.8073], ["O", 0.874, 0.907, 0.0621], ["O", 0.4654, 0.3205, 0.032], ["N", 0.8167, 0.047, 0.2524]]}, "run_times": ["r²SCAN and HSE06 on the channel's crystal in our DFT code (8 atoms): 8 s on 16 vCPUs (Intel Xeon).", "melt, quench and vibrations of the glass with PET-MAD, 6 runs (105 atoms): 1,678 to 1,770 s each on 4 vCPUs (AMD EPYC).", "r²SCAN relaxation of the glass in our DFT code, 6 runs (105 atoms): 185 to 627 s each on 16 vCPUs (AMD EPYC, Intel Xeon).", "levels of the glass in our DFT code, once with HSE06 and twice with dielectric-dependent PBE0, 6 runs (105 atoms): 272 to 821 s each on 16 vCPUs (AMD EPYC, Intel Xeon).", "melt and quench of the insulator on the channel with PET-MAD, 10 runs (275 atoms): 678 to 1,442 s each on 16 vCPUs (AMD EPYC, Intel Xeon).", "r²SCAN relaxation of the stack in our DFT code, 10 runs (371 atoms): 176 to 492 s each on 16 vCPUs (AMD EPYC, Intel Xeon)."]}